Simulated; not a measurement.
{"formula": "PtV3O9", "space_group": "C2/c", "property": "relaxed structure and formation energy", "method": {"name": "r²SCAN", "program": "dft", "known_error": "On oxides and halides in our tests, it missed measured formation enthalpies by 0.07 eV per atom and volumes by 1% on average. Its competing phases and elements may have used any of our builds. Put on one zero, their energies agreed within 0.13 meV per atom in nine of ten, but about one magnetic run in fifty ended in another state."}, "notes": ["A learned potential took the relaxation's first steps, and DFT finished it. No distortion of lower symmetry was looked for, except any that an order of spins or orbitals brings, so the crystal may be unstable against one.", "The values with spin–orbit coupling rest on a further run, with no atom moved and the spins started along c. All the others leave it out.", "The hull is built from a list of measured and predicted phases of these elements, in the same method. Most of those were relaxed by a learned potential and then loosely by DFT, which in a few left the potential's cell as it was.", "In our tests the cohesive energies of 22 transition metals missed by 0.4 eV per atom on average, and a compound carries its elements' errors in proportion.", "The states at the Fermi level are averaged over about 0.1 eV.", "A label such as V1 counts that element's sites, in the structure's order.", "The formation energy is relative to fcc Pt, bcc V and O₂ molecules.", "Our list of phases has no other structure of this formula, so none was compared.", "Without a U, r²SCAN can turn an insulating oxide or halide with moments into a metal.", "r²SCAN can give a metal moments that are too large, or that the real one lacks, and can choose the wrong order."], "caution": "Some of these results are doubtful; see the notes after them.", "values": {"formation_energy_eV_per_atom": -2.06, "energy_above_hull_meV_per_atom": 55, "cohesive_energy_eV_per_atom": 5.54, "band_gap_eV": 0.0, "states_at_fermi_level_per_eV_per_atom": 0.16, "unenhanced_sommerfeld_coefficient_mJ_per_K2_per_mol_of_atoms": 0.38, "density_g_per_cm3": 4.17, "volume_Å3_per_atom": 15.07, "magnetic_order": "ferromagnetic", "kind_of_order_is_decided_in_this_method": false, "net_moment_μB_per_formula_unit": 0.95, "formation_energy_with_spin_orbit_eV_per_atom": -2.067, "band_gap_with_spin_orbit_eV": 0.0, "states_at_fermi_level_with_spin_orbit_per_eV_per_atom": 0.17, "dimensions_of_bonding": 3, "is_polar": false, "nearest_neighbours_Å": {"V–O": 1.68, "Pt–O": 1.99}, "neighbours": {"Pt": "6 O (2 at 1.99, 2 at 2.00 and 2 at 2.03 Å) [PtO₆ octahedron]", "V1 and V2": "4 O at 1.68 to 1.77 Å [VO₄ tetrahedron]", "O1": "2 V at 1.76 Å (180° apart)", "O2": "2 V at 1.75 and 1.77 Å (152° apart)", "O3, O4 and O5": "1 V at 1.68 to 1.69 Å and 1 Pt at 1.99 to 2.03 Å (V–O–Pt 131 to 149°)"}, "shortest_distances_of_other_pairs_Å": {"Pt–V": 3.38, "V–V": 3.41}, "lowest_mixture_of_other_formulas": [{"formula": "V2O5", "space_group": "P4/n", "share_of_atoms": 0.808, "formation_energy_eV_per_atom": -2.478, "structure_is_from": "our own calculations"}, {"formula": "Pt3O4", "space_group": "Pm-3n", "share_of_atoms": 0.135, "formation_energy_eV_per_atom": -0.575, "structure_is_from": "the Materials Project"}, {"formula": "PtO2", "space_group": "Pnnm", "share_of_atoms": 0.058, "formation_energy_eV_per_atom": -0.625, "structure_is_from": "the Materials Project"}], "energy_above_that_mixture_meV_per_atom": 55, "lower_form_from_the_search_of_magnetic_orders": {"space_group": "P-1", "cell": {"a": 6.99, "b": 7.907, "c": 8.866, "alpha": 83.1, "beta": 71.33, "gamma": 63.92}, "sites": [["Pt", "1a", 0, 0, 0], ["Pt", "1h", 0.5, 0.5, 0.5], ["V", "2i", 0.0317, 0.4928, 0.794], ["V", "2i", 0.2252, 0.8977, 0.3293], ["V", "2i", 0.4632, 0.1974, 0.2799], ["O", "1b", 0, 0, 0.5], ["O", "1c", 0, 0.5, 0], ["O", "2i", 0.1055, 0.2845, 0.7377], ["O", "2i", 0.1367, 0.9565, 0.1699], ["O", "2i", 0.2133, 0.5808, 0.6748], ["O", "2i", 0.2479, 0.3635, 0.215], ["O", "2i", 0.2964, 0.8548, 0.8618], ["O", "2i", 0.3484, 0.6594, 0.3442], ["O", "2i", 0.4109, 0.994, 0.3214], ["O", "2i", 0.4617, 0.2853, 0.4452]]}}, "structure": {"cell": {"a": 13.905, "b": 7.009, "c": 9.99, "beta": 126.4}, "sites": [["Pt", "4c", 0.25, 0.25, 0], ["V", "4e", 0, 0.4775, 0.25], ["V", "8f", 0.1231, 0.1014, 0.1844], ["O", "4a", 0, 0, 0], ["O", "8f", 0.0761, 0.3291, 0.2015], ["O", "8f", 0.0977, 0.3865, 0.9173], ["O", "8f", 0.1576, 0.035, 0.8458], ["O", "8f", 0.2391, 0.1263, 0.1745]], "relaxed_in": "r²SCAN", "before_relaxation": {"source": "a calculated one from the Alexandria database", "space_group": "C2/c", "cell": {"a": 14.226, "b": 7.114, "c": 10.243, "beta": 126.7}, "sites": [["Pt", "4c", 0.25, 0.25, 0], ["V", "4e", 0, 0.4748, 0.25], ["V", "8f", 0.1248, 0.0989, 0.1851], ["O", "4a", 0, 0, 0], ["O", "8f", 0.0724, 0.3297, 0.1975], ["O", "8f", 0.1015, 0.3886, 0.9168], ["O", "8f", 0.1578, 0.0381, 0.8468], ["O", "8f", 0.2385, 0.1318, 0.1697]]}}, "notes_on_the_results": {"notes": ["The search of orders reached a lower form with another magnetic state, so the kind of order isn't decided.", "Through its 6 O, Pt shares corners with 6 V. Through its 4 O, each V shares corners with 2 Pt and 2 V (V–O–V 152 to 180°).", "The search of magnetic orders also led to another form, with space group P-1 and 16.03 Å³ per atom, which is 14 meV per atom lower, and which the energy above the hull doesn't count. That form has no moments.", "Neighbours in that form: Pt1 has 4 O (2 at 1.93 and 2 at 1.95 Å) [PtO₄ square, angles 87 to 93°]. Pt2 has 6 O (2 at 1.97 and 4 at 1.99 Å) [PtO₆ octahedron]. V1, V2 and V3 have 4 O at 1.59 to 1.80 Å [VO₄ tetrahedron, uneven bonds, angles 103 to 114°]. O1, O2 and O6 have 2 V at 1.72 to 1.80 Å (160 to 180° apart). O3 has 1 V at 1.59 Å. O4, O5, O7, O8 and O10 have 1 V at 1.65 to 1.72 Å and 1 Pt at 1.93 to 1.99 Å (V–O–Pt 131 to 169°). O9 has 2 V at 1.75 and 1.77 Å (145° apart). The shortest Pt–V distance is 3.36 Å and V–V 3.37 Å.", "The other values and the later notes are of the crystal, and not of that form.", "The V₂O₅ in the mixture lies 12 meV per atom below a measured form, which is in space group Pmmn (COD 2020756).", "The magnetic order is undecided, since the lowest states are too close to rank with confidence.", "Its Fermi level lies about 0.8 eV above a gap of about 0.8 eV, with 2 electrons between them for every 26 atoms."]}, "run_times": {"relaxation_and_ground_state": ["The learned potential PET-OMat, first guess at the structure, which DFT may not use (26 atoms): 11 s on 4 vCPUs (AMD EPYC).", "r²SCAN single point, 55 runs: from 7 s (26 atoms, 72 k-points, light settings) to 78 s (26 atoms, 245 k-points, spin-polarised) on 16 vCPUs (AMD EPYC), summing to 28 min.", "r²SCAN relaxation, 9 runs (26 atoms): from 12 s (36 k-points, 2 steps) to 3.5 min (120 k-points, spin-polarised, 20 steps) on 16 vCPUs (AMD EPYC), summing to 16 min.", "r²SCAN single point with band energies, 2 runs (26 atoms, 245 k-points, spin-polarised): 39 s (bands at 35 k-points) and 76 s (bands at 185 k-points) on 16 vCPUs (AMD EPYC).", "r²SCAN single point with density of states (26 atoms, 48 k-points, 384-point k-mesh for the density of states, spin-polarised): 29 s on 16 vCPUs (AMD EPYC).", "r²SCAN+SOC single point with density of states (26 atoms, 48 k-points, 384-point k-mesh for the density of states): 99 s on 16 vCPUs (AMD EPYC).", "Together these used 13 vCPU-hours."]}}